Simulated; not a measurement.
{"formula": "C22H16N2O", "space_group": "P1", "property": "orbital make-up of the electronic states", "method": {"name": "r²SCAN+rVV10, with Löwdin's projections of the states", "program": "our DFT code", "known_error": "In our tests on 61 crystals, our DFT code and VASP agreed within 0.05 eV on a centre and 1 point on a share nine times in ten, but another choice of orbitals often changes a share by 10 to 60% of itself, and typically moves a centre by 0.1 eV, or by 0.3 for an early metal's d and 0.7 for a metal's p."}, "notes": ["Our DFT code projects the states on free atoms' orbitals, made orthogonal by Löwdin's method, and our own script averages over energy, so counts and shares are approximate.", "A shell's centre is the mean energy of the middle 80% of its filled states, over all its element's atoms, and its marks are the means around their 10% and 90% points. Its count includes its share of the bonds, so a formally empty shell has one too.", "Energies are from the valence-band top, and states are counted down to −12 eV. A shell may have gaps between its marks, so its centre is a mean and needn't be a level. Weight in a distant band can pull a mark far out, and the centre too.", "The shares of the highest filled and the lowest empty state are means over any states that are degenerate with them. Those within 0.3 eV can differ, since a flatter band nearby can outweigh that state.", "The rest of the states lies in shells that aren't named, such as most elements' outer s, or in no orbital, as between the atoms.", "The remaining notes are on the crystal's structure and ground state.", "In a crystal of molecules, the gap in r²SCAN+rVV10 was typically 35 to 45% narrower than by G₀W₀ in our tests."], "caution": "Some of these results are doubtful; see the notes after them.", "structure": {"cell": {"a": 5.17, "b": 9.035, "c": 9.251, "alpha": 115.36, "beta": 93.24, "gamma": 98.04}, "sites": [["C", "1a", 0, 0, 0], ["C", "1a", 0.0088, 0.902, 0.8344], ["C", "1a", 0.0717, 0.3999, 0.5934], ["C", "1a", 0.1092, 0.3042, 0.6754], ["C", "1a", 0.2005, 0.1372, 0.0861], ["C", "1a", 0.2211, 0.9389, 0.7621], ["C", "1a", 0.2087, 0.7438, 0.2836], ["C", "1a", 0.3038, 0.9141, 0.3469], ["C", "1a", 0.3537, 0.6424, 0.3188], ["C", "1a", 0.4104, 0.1759, 0.0134], ["C", "1a", 0.4204, 0.0748, 0.8518], ["C", "1a", 0.5433, 0.983, 0.4466], ["C", "1a", 0.5909, 0.7119, 0.4228], ["C", "1a", 0.634, 0.8016, 0.0012], ["C", "1a", 0.6526, 0.6883, 0.8302], ["C", "1a", 0.6849, 0.883, 0.4865], ["C", "1a", 0.7339, 0.5937, 0.453], ["C", "1a", 0.7929, 0.9496, 0.0778], ["C", "1a", 0.8042, 0.5472, 0.7975], ["C", "1a", 0.8373, 0.45, 0.8761], ["C", "1a", 0.9206, 0.5219, 0.6586], ["C", "1a", 0.9943, 0.3287, 0.8145], ["H", "1a", 0.029, 0.2535, 0.8761], ["H", "1a", 0.0222, 0.6904, 0.2059], ["H", "1a", 0.161, 0.3822, 0.4854], ["H", "1a", 0.192, 0.2125, 0.2134], ["H", "1a", 0.2315, 0.2099, 0.631], ["H", "1a", 0.2335, 0.8602, 0.6366], ["H", "1a", 0.1914, 0.9921, 0.317], ["H", "1a", 0.2822, 0.5093, 0.2678], ["H", "1a", 0.453, 0.6339, 0.7649], ["H", "1a", 0.5657, 0.2809, 0.0848], ["H", "1a", 0.4841, 0.7591, 0.059], ["H", "1a", 0.5853, 0.0999, 0.7935], ["H", "1a", 0.6206, 0.1154, 0.4949], ["H", "1a", 0.7443, 0.4675, 0.9831], ["H", "1a", 0.7743, 0.0337, 0.2011], ["H", "1a", 0.8697, 0.9385, 0.5655], ["O", "1a", 0.7423, 0.4556, 0.3462], ["N", "1a", 0.7893, 0.775, 0.743], ["N", "1a", 0.8611, 0.6428, 0.6067]], "relaxed_in": "r²SCAN+rVV10", "starting_structure": "a measured one from the Crystallography Open Database"}, "values": {"filled_shells": {"C 2p": {"electrons_per_atom": 2.8, "centre_eV": -5.16, "lower_mark_eV": -9.8, "upper_mark_eV": -1.4}, "H 1s": {"electrons_per_atom": 0.7, "centre_eV": -6.13, "lower_mark_eV": -10.1, "upper_mark_eV": -3.5}, "O 2p": {"electrons_per_atom": 4.6, "centre_eV": -3.7, "lower_mark_eV": -7.0, "upper_mark_eV": -1.3}, "N 2p": {"electrons_per_atom": 3.2, "centre_eV": -5.53, "lower_mark_eV": -10.5, "upper_mark_eV": -0.8}}, "shares_within_0.3_eV_of_the_valence_band_top_percent": {"C 2p": 74, "N 2p": 20, "H 1s": 2, "the rest": 4}, "shares_within_0.3_eV_of_the_conduction_band_bottom_percent": {"C 2p": 80, "O 2p": 11, "N 2p": 4, "H 1s": 1, "the rest": 5}, "shares_of_the_highest_filled_state_percent": {"C 2p": 76, "N 2p": 18, "H 1s": 1, "the rest": 4}, "shares_of_the_lowest_empty_state_percent": {"C 2p": 80, "O 2p": 11, "N 2p": 4, "the rest": 5}}, "ground_state": {"method": "r²SCAN+rVV10", "program": "our DFT code", "energy_above_hull_meV_per_atom": 227, "magnetic_order": "none"}, "notes_on_the_results": {"notes": ["What a shell has below the lowest energy that is counted, as in the 2s bands of N, O and F, is left out, so its count can be short. That limit may run through a band here, so the marks and centres of H 1s and N 2p may depend on it.", "The remaining notes are on the crystal's structure and ground state.", "Its volume ends 6% smaller than in the measured structure from which it began. The calculation leaves out thermal and zero-point expansion."]}, "run_times": {"this_property": ["Our DFT code, r²SCAN+rVV10 single point with density of states (41 atoms, 45 k-points, 539-point k-mesh for the density of states): 2.0 min on 16 vCPUs (AMD EPYC)."]}}